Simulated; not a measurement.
{"formula": "Al10Ge2O19", "space_group": "Cmc2_1", "property": "piezoelectric response", "method": {"name": "r²SCAN, from the Berry phases and stresses of strained cells, the Born charges and the vibrations at Γ, at 0 K", "program": "dft", "known_error": "In our tests of r²SCAN on three crystals like wurtzite, d₃₃ was 2 to 20% from the measured one, and a soft crystal's coefficients, or those whose electrons' and atoms' parts largely cancel, can be much further off."}, "notes": ["The coefficients are the independent ones of one domain, in Voigt's notation, with x along a and y in the plane of a and b. e is for a held strain, and d for a free crystal. Both change sign in the inverted crystal.", "The remaining notes are on the crystal's structure and ground state.", "The gap in r²SCAN is typically 20 to 30% too narrow, by our tests."], "values": {"largest_longitudinal_e_C_per_m2": 0.19, "largest_longitudinal_d_pC_per_N": 1.2, "largest_shear_d_pC_per_N": 2.2, "size_of_hydrostatic_d_pC_per_N": 1.0, "largest_longitudinal_g_mV_m_per_N": 18.3, "largest_thickness_coupling_k2_percent": 0.2, "largest_shear_thickness_coupling_k2_percent": 0.4, "largest_clamped_film_e31f_C_per_m2": 0.25, "largest_harvesting_figure_GPa": 0.99, "e_C_per_m2": {"e15": 0.04, "e24": -0.04, "e31": -0.14, "e32": 0.2, "e33": 0.19}, "d_pC_per_N": {"d15": 0.4, "d24": -0.6, "d31": -1.2, "d32": 1.0, "d33": 1.2}, "elastic_constants_GPa": {"C11": 334, "C12": 103, "C13": 142, "C22": 233, "C23": 83.6, "C33": 238, "C44": 72.2, "C55": 95.5, "C66": 67.7}}, "structure": {"cell": {"a": 5.866, "b": 30.504, "c": 7.754}, "sites": [["Al", "4a", 0, 0.0236, 0], ["Al", "4a", 0, 0.0986, 0.3449], ["Al", "4a", 0, 0.2767, 0.0299], ["Al", "4a", 0, 0.3557, 0.3635], ["Al", "4a", 0, 0.4016, 0.8438], ["Al", "4a", 0, 0.4716, 0.5138], ["Al", "8b", 0.2431, 0.4411, 0.1712], ["Al", "8b", 0.2472, 0.3147, 0.6992], ["Ge", "4a", 0, 0.118, 0.9658], ["Ge", "4a", 0, 0.2552, 0.3871], ["O", "4a", 0, 0.0257, 0.6053], ["O", "4a", 0, 0.0758, 0.1267], ["O", "4a", 0, 0.0982, 0.7579], ["O", "4a", 0, 0.1535, 0.2719], ["O", "4a", 0, 0.2254, 0.139], ["O", "4a", 0, 0.282, 0.5899], ["O", "4a", 0, 0.3033, 0.2409], ["O", "4a", 0, 0.3428, 0.8011], ["O", "4a", 0, 0.4022, 0.2446], ["O", "4a", 0, 0.4275, 0.6506], ["O", "4a", 0, 0.4753, 0.0988], ["O", "8b", 0.2447, 0.1524, 0.9885], ["O", "8b", 0.2468, 0.0893, 0.4586], ["O", "8b", 0.2463, 0.2764, 0.8996], ["O", "8b", 0.249, 0.468, 0.3876]], "relaxed_in": "r²SCAN", "starting_structure": "a calculated one from the Materials Project"}, "ground_state": {"method": "r²SCAN", "program": "dft", "energy_above_hull_meV_per_atom": 67, "magnetic_order": "none"}, "notes_on_the_results": {"notes": ["The longitudinal e is largest in size along c, at +0.19 C/m². Of that, +0.03 comes from the electrons with the atoms held, and +0.16 from the atoms' shifts, to which the vibration at 108 cm⁻¹ (66% O, 22% Al and 12% Ge, by kinetic energy) gives +0.10.", "A plate's most nearly longitudinal thickness vibration has a coupling k² of up to 0.2%, with the plate's normal along c. Along it, the static permittivity with the cell held is 7.2, and the stiffness against stretching is 238 GPa. A shear thickness vibration's k² is up to 0.4%, with the normal along (x, y, z) = (0.59, 0.00, 0.81). Its motion is along (x, y, z) = (0.72, 0.00, −0.69), with an e of 0.13 C/m² in size and a stiffness at zero field of 70.2 GPa. The static permittivity along that normal is 7.1.", "In a film that its substrate holds in the plane, the transverse coefficient e₃₁,f, which is the charge on its faces for a stretch in the plane, is up to 0.25 C/m² in size, with the film's normal along c. With that normal, e₃₁,f is −0.25 C/m² for a stretch along (x, y, z) = (1.00, 0.00, 0.00), against +0.14 for one across that. Of the −0.25, −0.04 comes from the electrons with the atoms held, and −0.21 from the atoms' shifts, to which the vibration at 526 cm⁻¹ (79% Al and 20% O, by kinetic energy) gives −0.11. The harvesting figure e₃₁,f²/ε is up to 0.99 GPa, with the normal along c, where the film's relative permittivity is 7.2.", "In size, the largest longitudinal d is 1.2 pC/N, along c. The largest voltage coefficient g of a plate with electrodes on its faces, which is d over the free crystal's permittivity, both along its normal, is 18.3 mV m/N, along c. The largest shear coefficient of any cut is 2.2 pC/N in size, with the field along c, and the shear in the plane normal to the field. The hydrostatic coefficient, which is the polarisation that an equal pressure on all sides gives, is 1.0 pC/N in size. For a field along the polar axis, in whichever sense gives the larger result, the least of the three principal strain coefficients is −1.2 pC/N."]}, "run_times": {"this_property": ["r²SCAN DFPT Γ-point phonons, permittivity and Born charges with their ground state (62 atoms, 20 k-points, further k-points of its own for the field's response): 4.4 min on 16 vCPUs (AMD EPYC).", "r²SCAN single point with Berry-phase polarisation, 7 runs (62 atoms, 100 k-points): 1.7 to 6.2 min each on 4 vCPUs, summing to 21 min.", "Together these used 2.6 vCPU-hours."]}}